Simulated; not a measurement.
{"formula": "Ba2RuIrSi2", "space_group": "P-4m2", "property": "optical response and colour of a metal", "method": {"name": "r²SCAN+rVV10", "program": "dft", "known_error": "In our tests on 21 metals, its reflectance near 633 nm missed the measured one by 4 percentage points in the median, but by 19 to 28 in copper, TiN and AuAl₂, and in an earlier test by 38 in VN."}, "notes": ["The spectrum is that of independent particles, without local fields or spin–orbit coupling. The free electrons' damping isn't calculated, but taken as 0.1 eV. The transitions between bands are smeared by 0.1 eV, and their lifetimes, which would smooth peaks and dips, are left out.", "A reflectance is a flat surface's at normal incidence, and the colour is that of its mirror reflection in daylight. They and ε are means over polarisations. The film is free-standing and has that mean ε, and the sunlight is AM1.5G. The sphere is far smaller than the wavelength, and a value for a range is a mean over photon energy. The dip is the lowest clear local minimum from 390 to 750 nm, and its place is only rough.", "These are the figures of the magnetic order that is given, and can change much with that order. The plasma energy and colour can be far off if the moments are false. Local fields would change ε most for light polarised perpendicular to its layers.", "The lowest plasmon is taken as the first energy at which ε₁ rises through zero with an ε₂ under 2, or under 5 if that zero is sharp. The strongest peak of energy loss can lie far higher. Over 8 eV ε₁ often grazes zero, so the plasmon can be many eV wide, and another zero could have counted. Its energy hasn't been tested against measurement.", "The remaining notes are on the crystal's structure and ground state.", "r²SCAN+rVV10 can give a metal moments that are too large, or that the real one lacks, and can choose the wrong order."], "structure": {"cell": {"a": 4.198, "c": 9.465}, "sites": [["Ba", "2g", 0, 0.5, 0.2906], ["Ru", "1a", 0, 0, 0], ["Ir", "1b", 0.5, 0.5, 0], ["Si", "2g", 0, 0.5, 0.8828]], "relaxed_in": "r²SCAN+rVV10", "starting_structure": "a calculated one from the Open Quantum Materials Database"}, "values": {"unscreened_plasma_energy_of_free_electrons_eV": 2.46, "least_unscreened_plasma_energy_over_polarisations_eV": 2.37, "polarisation_of_plasmon_and_onset": "none, as they are those of the mean ε", "lowest_plasmon_eV": 10.77, "interband_onset_eV": null, "reflectance_percent": {"450 nm": 38, "550 nm": 29, "633 nm": 35, "650 nm": 38}, "permittivity_at_633_nm": {"ε1": 2.0, "ε2": 8.3}, "dip_in_reflectance": {"wavelength_nm": 560, "reflectance_percent": 28}, "interband_ε2": {"0.5 eV": 11, "0.75 eV": 17, "1 eV": 16, "1.25 eV": 19, "1.5 eV": 15, "2 eV": 7.9, "3 eV": 8.6, "5 eV": 4.9}, "colour_CIELAB": {"L*": 62, "a*": 8, "b*": -9, "C*": 12}, "sunlight_absorbed_by_an_opaque_piece_percent": 58, "daylight_through_a_10_nm_film_percent": 49, "width_of_hyperbolic_range_eV": 0.0, "absorption_of_a_small_sphere_in_water_um2_per_um3": {"400 to 700 nm": 19, "700 to 1350 nm": 8.4}, "mean_interband_ε2_from_800_to_2500_nm": 16}, "ground_state": {"method": "r²SCAN+rVV10", "program": "dft", "energy_above_hull_meV_per_atom": 0, "magnetic_order": "ferromagnetic", "kind_of_order_is_decided_in_this_method": false}, "notes_on_the_results": {"notes": ["The free electrons' plasma energy is 2.46 eV (2.5 across c and 2.4 along c). The mean ε₁ first rises through zero at 0.54 eV, but with an ε₂ of 15 that is too damped to count as a plasmon. The lowest zero that is sharp, or has little loss, is the plasmon at 10.77 eV.", "Up to 8 eV, the mean ε₂ of the transitions between bands has local peaks of 20 at 1.3 eV and 12 at 2.8 eV. It is already over 1 at 0.3 eV, the lowest energy that is looked at, so no onset is given. A clear window, in which it stays under 1 just above the plasmon, is looked for only where the plasmon lies under 5 eV.", "At 633 nm, by axis, ε is 3.1 + 11i across c and −0.20 + 3.4i along c. Depending on the polarisation, it reflects 39% across c and 27% along c, a contrast of 12 points.", "Between 0.5 and 5 eV, a small sphere of it in water absorbs with its most prominent peak at 1.85 eV, where its cross-section for each volume is 22 μm² per μm³ and ε is −1.9 + 4.3i for the polarisation that absorbs most. By 5 eV that cross-section has risen further, to 60. The sphere's plasmon needs ε₁ near −3.5 and a small ε₂.", "From 1.09 eV to 1.97 eV, ε₁ is negative for one polarisation and positive for another, and that is the widest of several such stretches. But to count as hyperbolic it has to be larger in size than ε₂ in both, and no such range is 0.05 eV wide. Within that stretch it comes nearest at 1.35 eV, where ε is 7.2 + 20i across c and −5.6 + 17i along c."]}, "run_times": {"this_property": ["r²SCAN+rVV10 single point with independent-particle optics (6 atoms, 576 k-points, 98 bands, k·p interpolation between the k-points, spin-polarised): 2.6 min on 4 vCPUs (AMD EPYC)."]}}